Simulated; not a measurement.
{"formula": "Er2S3", "space_group": "P2_1/m", "property": "elastic stiffness", "method": {"name": "r²SCAN, from the stresses under strains of about 1% with the atoms relaxed, at 0 K", "program": "our DFT code", "known_error": "In our tests of r²SCAN on semiconductors and insulators without moments, the bulk modulus was typically 6% from the measured one (167 crystals), and the shear modulus 4%, mostly too high (57)."}, "notes": ["The constants are the independent ones, in Voigt's notation, with x along a and y in the plane of a and b.", "The first three moduli are a polycrystal's, as Hill's means of Reuss's and Voigt's bounds, and they give the sound speeds and the Debye temperature. The hydrostatic bulk modulus is a single crystal's, in the limit of zero pressure. The minimum conductivity is Cahill's estimate of what vibrations alone would carry in the same solid fully disordered, at high temperature, and isn't the crystal's.", "An elastically stable crystal can still have unstable vibrations.", "With 4f held in the core, any softening from those electrons' order or their response to a strain is left out. In our tests on 19 such crystals of trivalent lanthanides, eight of them elements, the bulk modulus was typically 4% from the measured one.", "The remaining notes are on the crystal's structure and ground state.", "A real form can lie above another if it is made at high pressure or temperature. DFT can also misrank two forms, as r²SCAN puts rutile above anatase, and hcp Co above bcc.", "Er is calculated as trivalent, with its 4f electrons held in the core, so their moment and levels are left out. Its PAW file is pslibrary's, regenerated with an added f projector that was set by agreement with VASP.", "The gap in r²SCAN is typically 20 to 30% too narrow, by our tests."], "caution": "The crystal's structure or ground state is in some doubt; see the notes after the results.", "structure": {"cell": {"a": 10.077, "b": 3.975, "c": 17.489, "beta": 98.64}, "sites": [["Er", "2e", 0.0131, 0.25, 0.1006], ["Er", "2e", 0.3112, 0.25, 0.4797], ["Er", "2e", 0.3124, 0.25, 0.7793], ["Er", "2e", 0.3758, 0.25, 0.0701], ["Er", "2e", 0.6699, 0.25, 0.7183], ["Er", "2e", 0.9515, 0.25, 0.3852], ["S", "2e", 0.1328, 0.25, 0.969], ["S", "2e", 0.1815, 0.25, 0.3187], ["S", "2e", 0.2309, 0.25, 0.6273], ["S", "2e", 0.4477, 0.25, 0.9247], ["S", "2e", 0.4928, 0.25, 0.2322], ["S", "2e", 0.5485, 0.25, 0.5759], ["S", "2e", 0.7898, 0.25, 0.8681], ["S", "2e", 0.8624, 0.25, 0.2174], ["S", "2e", 0.8844, 0.25, 0.5323]], "relaxed_in": "r²SCAN", "starting_structure": "a measured one from the Crystallography Open Database"}, "values": {"bulk_modulus_GPa": 75.4, "shear_modulus_GPa": 36.3, "young_modulus_GPa": 93.7, "poisson_ratio": 0.29, "elastically_stable": true, "elastic_constants_GPa": {"C11": 143, "C12": 44.5, "C13": 59.2, "C22": 128, "C23": 45.6, "C33": 113, "C44": 42.7, "C55": 38.1, "C66": 26.2, "C15": -0.5, "C25": -0.5, "C35": 1.6, "C46": 0.0}, "density_g_per_cm3": 6.2, "hydrostatic_bulk_modulus_GPa": 75.0, "bulk_modulus_bounds_GPa": [75.0, 75.8], "shear_modulus_bounds_GPa": [35.5, 37.0], "universal_anisotropy_index": 0.23, "bulk_over_shear_modulus": 2.08, "young_moduli_along_x_y_z_GPa": [108, 105, 81.7], "linear_compressibilities_along_x_y_z_per_TPa": [3.35, 4.83, 5.16], "longitudinal_sound_speed_km_per_s": 4.47, "transverse_sound_speed_km_per_s": 2.42, "mean_sound_speed_km_per_s": 2.7, "debye_temperature_K": 282, "minimum_lattice_thermal_conductivity_W_per_m_K": 0.64}, "measured": ["Measured: density 6.07 g/cm³ (monoclinic, 298 K).", "Measured: density 6.21 g/cm³ (monoclinic)."], "ground_state": {"method": "r²SCAN", "program": "our DFT code", "energy_above_hull_meV_per_atom": 11, "magnetic_order_without_4f_moments": "none"}, "notes_on_the_results": {"notes": ["The remaining notes are on the crystal's structure and ground state.", "The crystal lies 11 meV per atom above another structure of this formula, one built by analogy with a form of Tm₂S₃, in space group Ia-3."]}, "run_times": {"this_property": ["Our DFT code, r²SCAN relaxation in a fixed cell for the elastic constants, 9 runs (30 atoms, 30 k-points): from 17 s (1 step) to 54 s (5 steps) on 16 vCPUs (AMD EPYC), summing to 5.7 min."]}}